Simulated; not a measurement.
{"formula": "Mn6CN", "space_group": "R-3", "property": "plasma frequency and Fermi velocity", "method": {"name": "r²SCAN", "program": "The DFT code and BoltzTraP2 26.3.1", "known_error": "In our tests on 28 metals, its plasma frequencies missed the measured ones by 13% in the median and were mostly too high, most of all in the magnets Fe and FeSn, at 1.7 and 2.6 times the measured."}, "notes": ["BoltzTraP2 interpolated the bands from 4322 irreducible k-points. The sums over the Fermi surface are at 300 K, without spin–orbit coupling, averaged over magnetic domains. The plasma frequency is Drude's, unscreened. All electrons are taken to have one mean free path λ, which isn't calculated. Correlations that make electrons heavier are left out.", "These are the figures of the magnetic order that is given, and can change much with that order.", "The remaining notes are on the crystal's structure and ground state.", "r²SCAN can give a metal moments that are too large, or that the real one lacks, and can choose the wrong order.", "r²SCAN's large moments on Mn made several metals' volumes over 5% too large in our tests."], "caution": "The crystal's structure or ground state is in some doubt; see the notes after the results.", "values": {"plasma_frequency_eV": 2.18, "rms_fermi_velocity_1e5_m_per_s": 1.71, "resistivity_times_mean_free_path_1e-16_ohm_m2": 19.8, "lowest_plasma_frequency_eV": 2.15, "highest_plasma_frequency_eV": 2.24, "resistivity_times_mean_free_path_along_best_axis_1e-16_ohm_m2": 19.8, "resistivity_times_mean_free_path_along_worst_axis_1e-16_ohm_m2": 19.9}, "structure": {"cell": {"a": 4.918, "c": 13.626}, "sites": [["Mn", "18f", 0.0015, 0.3315, 0.2501], ["C", "3a", 0, 0, 0], ["N", "3b", 0, 0, 0.5]], "relaxed_in": "r²SCAN", "starting_structure": "a calculated one from the Alexandria database"}, "ground_state": {"method": "r²SCAN", "program": "dft", "energy_above_hull_meV_per_atom": 57, "magnetic_order": "antiferromagnetic"}, "notes_on_the_results": {"notes": ["The plasma frequency is 2.15 eV in the ab plane and 2.24 along c, with a root mean square of 2.18. On their own k-mesh, these sums have 0.74 states per eV and atom at the Fermi level.", "The resistivity times λ is 19.8 × 10⁻¹⁶ Ω m² in the ab plane and 19.9 along c, with a harmonic mean of 19.8.", "The remaining notes are on the crystal's structure and ground state.", "In its magnetic order, a distortion strains the crystal by up to 1.7% and shifts atoms by up to 0.06 Å, which is averaged out in the structure that is given."]}, "run_times": {"this_property": ["r²SCAN single point with band energies, 18 runs (16 atoms, 450 k-points, spin-polarised): from 39 s (bands at 480 k-points) to 1.9 min (bands at 507 k-points) on 16 vCPUs, summing to 18 min.", "BoltzTraP2, band interpolation and Boltzmann transport, 3 runs (16 atoms, 14 bands): from 6 s (201 irreducible k-points) to 19 s (1,522 irreducible k-points) on 4 vCPUs (AMD EPYC), summing to 32 s.", "BoltzTraP2, band interpolation and Boltzmann transport (16 atoms, 14 bands, 4,322 irreducible k-points): 60 s on 32 vCPUs (AMD EPYC).", "Together these used 5.5 vCPU-hours."]}}